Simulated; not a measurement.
{"formula": "SrCoF5", "space_group": "C2/c", "property": "electronic permittivity and Born charges", "method": {"name": "HSE06 perturbation theory, with the ions held, on the structure from r²SCAN+U (U = 2.3 eV on Co), in its magnetic order", "program": "dft", "known_error": "In our tests of HSE06 on 15 magnetic insulators, beside four in which it gave no value or didn't finish, the electronic permittivity was typically 6% from the measured one, and no crystal's mean error was much over 10%, except in two compounds of Eu, whose values were 20 and 51% too high."}, "notes": ["The indices and the reflectance, at normal incidence, hold well below the gap and above the vibrations, and the polarisability is by Clausius and Mossotti's relation. A single permittivity is a mean over directions, and the single index and the reflectance follow from the mean electronic permittivity. The principal indices are listed lowest first, and the birefringence is their spread.", "Tensors have x along a and y in the plane of a and b, and a Born tensor is that of the atom at its site's listed position, with a row for each direction of the field. An element's sites are numbered in the structure's order.", "The structure's stability wasn't tested in HSE06.", "The remaining notes are on the crystal's structure and ground state.", "In our tests on five chlorides and bromides, the gap in r²SCAN with a U was up to 1.5 eV too narrow. We have tested no fluoride, whose gap may be several eV too narrow.", "r²SCAN+U can choose the wrong magnetic order, or give one to a crystal that really has none."], "caution": "The crystal's structure or ground state is in some doubt; see the notes after the results.", "structure": {"cell": {"a": 9.311, "b": 6.69, "c": 7.828, "beta": 114.82}, "sites": [["Sr", "4e", 0, 0.4514, 0.25], ["Co", "4a", 0, 0, 0], ["F", "4e", 0, 0.0664, 0.25], ["F", "8f", 0.0124, 0.2887, 0.9728], ["F", "8f", 0.2151, 0.0189, 0.6098]], "relaxed_in": "r²SCAN+U (U = 2.3 eV on Co)", "starting_structure": "a calculated one from the Alexandria database"}, "values": {"electronic_permittivity": 2.21, "refractive_index": 1.49, "principal_refractive_indices": [1.466, 1.475, 1.519], "birefringence": 0.053, "reflectance_below_the_gap": 0.038, "electronic_polarisability_Å3_per_formula_unit": 7.6, "electronic_permittivity_tensor": [[2.28, 0, 0.05], [0, 2.15, 0], [0.05, 0, 2.2]], "born_charges_e": [{"site": "Sr", "mean": 2.58, "tensor": [[2.65, 0, 0.08], [0, 2.58, 0], [0.1, 0, 2.49]]}, {"site": "Co", "mean": 3.28, "tensor": [[3.49, -0.19, 0.15], [-0.1, 3.08, 0.09], [0.14, 0.22, 3.27]]}, {"site": "F1", "mean": -1.18, "tensor": [[-0.82, 0, 0.6], [0, -0.87, 0], [0.6, 0, -1.84]]}, {"site": "F2", "mean": -1.17, "tensor": [[-0.74, -0.1, 0.18], [-0.07, -1.75, 0.12], [0.18, 0.13, -1.02]]}, {"site": "F3", "mean": -1.17, "tensor": [[-1.93, -0.13, -0.59], [-0.1, -0.65, -0.03], [-0.6, -0.03, -0.94]]}]}, "ground_state": {"method": "r²SCAN+U", "program": "dft", "energy_above_hull_meV_per_atom": 0, "magnetic_order": "antiferromagnetic"}, "notes_on_the_results": {"notes": ["The remaining notes are on the crystal's structure and ground state.", "Learned potentials relaxed some other structures of this formula and put them higher, and DFT didn't calculate them, so one may still be lower."]}, "run_times": {"this_property": ["HSE06 single point (14 atoms, 18 k-points, spin-polarised): 1.7 min on 16 vCPUs (AMD EPYC).", "HSE06 DFPT permittivity and Born charges with their ground state (14 atoms, 18 k-points, further k-points of its own for the field's response, spin-polarised): 4.8 min on 16 vCPUs (AMD EPYC).", "Together these used 1.8 vCPU-hours."]}}